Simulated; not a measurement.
{"series": "Guests put into the same voids of amorphous Ir₄₅Ta₅₅, in which only the guest changes", "guest": "Si", "host": "amorphous Ir₄₅Ta₅₅", "what": "One extra Si atom, put in turn into each cell's roomiest void and the roomiest that lies 4.5 Å or more from that, and the lowest way that was found out of the place in which it comes to rest. That can be the site of a host atom, which it has pushed away. These are single hops, often uphill or with neighbours moving too, and not a path across the film.", "method": "Plane-wave PAW DFT in our DFT code, in neutral cells at the host's own lattice, with a Gaussian smearing of 0.1 eV and no vibrational terms. r²SCAN relaxed the atoms to about 0.025 eV/Å, and ran climbing-image elastic bands to 0.06, at the one k-point (¼, ¼, ¼) and without the program's default test that a top has only one unstable direction. Its energies are single points with a search for lower electronic states, on a shifted 2×2×2 mesh, with a smooth cutoff centred on 570 eV, and are extrapolated to no smearing. PBEsol and RPBE have the same structures, scaled to the host's volume in that functional, with no relaxation or search of their own, so a very low barrier can come out negative. They start from r²SCAN's state, or for a foreign guest from V to Ni afresh, with a moment on it.", "search": "The learned potential PET-MAD-S 1.6 let the guest fall, up to six times, to any lower state that it found within 2 Å or behind a barrier under 0.3 eV. It then pulled it in up to 16 directions until it rested in a well 2 Å or more away, and relaxed up to six of those paths. r²SCAN ran up to four of the lowest. From r²SCAN's start, another learned potential then made bands to up to 32 points around the guest, and r²SCAN ran up to three of the lowest. Where r²SCAN met a lower start, both searches proposed again from there, for up to six rounds in all. r²SCAN's lowest band from the last start that moves the guest 1.8 Å or more is given, with any that ends in a well preferred. In 1 of the voids a like guest's result pointed to a much lower path or site, so its path, or its whole structure with this guest in its place, was tried too, with more rounds from any lower start. ", "definitions": "The solution energy is the cell's with the guest, less the host's and that of an atom of the guest's element. Where the host relaxed to a lower state once the guest was taken out, that state is the reference (host_settled_by_eV). The barrier is the path's top over its start, and the top over the element is the sum of those two. Any settling of the glass along the path counts in its top and end. An element's reference is its crystal, relaxed in each functional: diamond-type Si. A rate is (kT/h) exp(−barrier/kT), with that prefactor assumed, for a guest that is already at the start. It ignores the hop back, and so is no rate of diffusion. Neighbours lie within 0.45 Å of the sum of the two covalent radii. Charges and volumes are Bader's, and are null where the program warned of unstable basins at or beside the guest, and for Be, whose charges proved erratic. Moments are Hirshfeld's, and in a host that is otherwise no magnet a small one on the cell alone may be an artefact. atoms_near lists those within 3.6 Å of the guest, by their x, y and z from it in Å. band is at the one k-point, and gives each image's distance of the guest from its start in Å, and its energy in eV. Of the other bands, an unfinished one was usually stopped as too high, so its top is no saddle, and one to no well ends under 0.05 eV below its top. band's_warnings are the program's own codes. estimated_change_at_a_relaxed_volume_eV comes from the pressures and the bulk modulus, and isn't included in any value.", "lab_check": "This missed its check. In 16 scored cases in glasses of metals alone, the main method's mean barrier was on average 48% from the measured activation energy of diffusion (Hahn et al., 1987; Dörner and Mehrer, 1991; Sharma et al., 1994; Faupel et al., 2003; Rigoni et al., 2024), and too low in all, where our mark was 20%. So these single hops' barriers and rates shouldn't be taken for those of long-range diffusion. Changes between guests in one glass were off by a mean of 0.18 eV, or 65% of their measured size, and 8 of the 8 over 0.3 eV had the right sign. Ag's mean barrier in CuZr was 32% over a doubtful measurement that we had set aside beforehand. No solution energy was checked.", "known_errors": "Sites differ, so in nitrides and carbides a case's mean solution energy has a standard error of about 0.24 eV (34% of its typical size), and its mean barrier one of 0.23 eV (18%). In other hosts those are 0.16 eV (26%) and 0.18 eV (16%). A missed path leaves a barrier too high, and a missed site leaves a solution energy too high and usually its barrier too low. A settling of the glass that no run exposed counts as binding, and leaves a solution energy too low. The later rounds of the search lowered the first round's top by over 0.1 eV in 161 of 791 voids. In 5% of hops the motion across the top is chiefly the host's, so the barrier of the guest's own step may differ. In 15 cases, a search twice as hard from another seed moved 90 solution energies by a mean of 0.24 eV (31% of their mean size): 22 down and 14 up by over 0.1 eV, and at worst by 2.0. It moved 88 barriers by a mean of 0.29 eV (22% of their mean size): 22 down and 24 up by over 0.1 eV, and at worst by 2.5. It moved those 15 cases' mean barriers by a mean of 0.16 eV (12% of their mean size). Going from the one k-point to the mesh moved 1309 barriers of voids and vacancies by a mean of 0.05 eV (5% of their mean size), and a 3×3×3 mesh then moved 16 voids' barriers by a mean of 0.02 eV (1% of their mean size). VASP's r²SCAN, on the same structures, differed from 23 barriers by a mean of 0.005 eV (0.5% of their mean size). The test of a top's order left 13 voids' barriers unchanged, 12 of them in metallic glasses. Three more, in trial cells of nitrides, gave no comparison, as the repeat found a lower start. No larger cell was tried.", "the_host": {"cells": "3 periodic cells with no surface, chosen from four or five for a low energy and no strong Bragg peak, though so small a cell can be partly ordered or demixed. Learned potentials quenched them from the melt (NEP89, under 1 GPa, at about 40 and 100 K/ps; PET-MAD-S 1.6 at about 70 K/ps). The learned PET-MAD-S 1.6 annealed each briefly and kept whichever of 630 or more local disturbances, swaps of unlike atoms among them, lowered it, and r²SCAN relaxed it to about zero stress. Such a glass can still settle further, and a deposited film can be more porous, less pure or crystalline.", "atoms_in_a_cell": {"Ir": 45, "Ta": 55}, "in_r²SCAN_without_spin": {"density_g_cm3": 18.39, "one_cell's_rough_bulk_modulus_GPa": 260, "states_at_the_Fermi_level_per_eV_and_atom": 0.63, "mean_Bader_charges_e": {"Ir": -1.43, "Ta": 1.17}}}, "over_the_voids": {"solution_energy_eV": {"count": 6, "mean": {"r²SCAN": -0.97, "PBEsol": -1.18, "RPBE": -0.91}, "r²SCAN's_range": [-1.61, -0.27], "r²SCAN's_standard_error": 0.24, "methods'_agreement_beyond_0.05_eV": {"on_each_member's_sign": {"agree": 6, "disagree": 0}, "on_each_pair's_order": {"agree": 13, "disagree": 0, "too_close_to_tell": 2}}}, "barrier_eV": {"count": 6, "mean": {"r²SCAN": 1.6, "PBEsol": 1.57, "RPBE": 1.45}, "r²SCAN's_range": [1.04], "r²SCAN's_standard_error": 0.17, "methods'_agreement_beyond_0.05_eV": {"on_each_member's_sign": {"agree": 6, "disagree": 0}, "on_each_pair's_order": {"agree": 14, "disagree": 0, "too_close_to_tell": 1}}}, "top_over_the_element_eV": {"count": 6, "mean": {"r²SCAN": 0.63, "PBEsol": 0.38, "RPBE": 0.55}, "r²SCAN's_range": [-0.14], "r²SCAN's_standard_error": 0.29, "methods'_agreement_beyond_0.05_eV": {"on_each_member's_sign": {"agree": 5, "disagree": 1}, "on_each_pair's_order": {"agree": 14, "disagree": 0, "too_close_to_tell": 1}}}}, "voids": [{"cell": 1, "solution_energy_eV": {"r²SCAN": -0.28, "PBEsol": -0.48, "RPBE": -0.26}, "end_over_start_eV": {"RPBE": 1.2}, "log10_of_the_hop's_rate_per_s": {"100 °C": {"r²SCAN": -15.5, "PBEsol": -15.6, "RPBE": -13.3, "spread": 2.3}, "400 °C": {"r²SCAN": -2.6, "PBEsol": -2.6, "RPBE": -1.4, "spread": 1.2}}, "in_r²SCAN": {"start's_distance_from_the_void_Å": 0.2, "at_the_start": {"neighbours": {"Ir": {"count": 3, "shortest_Å": 2.29, "mean_Å": 2.48}, "Ta": {"count": 6, "shortest_Å": 2.53, "mean_Å": 2.7}}, "charge_e": -0.13, "volume_Å³": 12.6, "moment_μB": 0.0, "atoms_near": "Ir -1.78 1.29 -0.64; Ir 1.85 -1.32 -0.76; Ta 1.99 1.25 0.94; Ta -1.02 0.84 2.17; Ta 0.83 0.79 -2.30; Ta -0.26 -2.54 0.38; Ta -1.49 -1.19 -1.93; Ir 1.27 -1.13 2.17; Ta 0.46 3.21 -0.33; Ta -2.97 -1.46 0.47"}, "host_atoms_displaced_over_1_Å_at_the_start": {}, "rise_in_the_cell's_pressure_on_insertion_GPa": 1.7, "estimated_change_at_a_relaxed_volume_eV": {"solution_energy": -0.06, "barrier": -0.07}, "at_the_top": {"neighbours": {"Ir": {"count": 2, "shortest_Å": 2.4, "mean_Å": 2.64}, "Ta": {"count": 6, "shortest_Å": 2.4, "mean_Å": 2.58}}, "charge_e": -0.75, "volume_Å³": 15.0, "moment_μB": 0.0, "atoms_near": "Ir -1.61 -1.00 -1.46; Ta 0.84 1.76 -1.40; Ta 2.12 -1.12 0.02; Ta -0.92 -1.88 1.18; Ta -2.06 1.40 -0.19; Ta -0.26 1.49 2.14; Ir 2.40 1.22 1.04; Ta 0.77 -1.19 -2.80; Ir -0.24 3.44 0.39; Ta 1.35 -1.30 2.99"}, "moving_most_across_the_top": "the guest", "at_the_end": {"neighbours": {"Ir": {"count": 1, "shortest_Å": 2.38, "mean_Å": 2.38}, "Ta": {"count": 6, "shortest_Å": 2.41, "mean_Å": 2.53}}, "charge_e": -0.69, "volume_Å³": 14.4, "moment_μB": 0.0}, "jump_Å": 3.04, "neighbours_left_behind": 6, "other_atoms_that_moved_over_1_Å": ["Ta 1.2"], "band": [[0.0, 0.0], [0.2, 0.11], [0.6, 0.79], [1.2, 1.72], [1.8, 1.35], [2.0, 1.35], [2.1, 1.78], [2.3, 2.06], [2.6, 1.73], [2.8, 1.32], [3.0, 1.25]], "other_bands'_tops_eV": ["2.09", "2.20", "2.20", "2.24 (unfinished)", "2.37 (unfinished)", "2.50 (unfinished)"], "moved_with_spin": false, "rise_in_the_cell's_pressure_from_start_to_top_GPa": 0.8}}, {"cell": 1, "solution_energy_eV": {"r²SCAN": -0.89, "PBEsol": -1.14, "RPBE": -0.84}, "barrier_eV": {"r²SCAN": 1.32, "PBEsol": 1.42, "RPBE": 1.25}, "top_over_the_element_eV": {"r²SCAN": 0.43, "PBEsol": 0.28, "RPBE": 0.41}, "end_over_start_eV": {"r²SCAN": 0.7, "PBEsol": 0.88, "RPBE": 0.68}, "log10_of_the_hop's_rate_per_s": {"100 °C": {"r²SCAN": -4.9, "PBEsol": -6.3, "RPBE": -4.0, "spread": 2.3}, "400 °C": {"r²SCAN": 3.3, "PBEsol": 2.5, "RPBE": 3.8, "spread": 1.3}}, "in_r²SCAN": {"start's_distance_from_the_void_Å": 1.0, "at_the_start": {"neighbours": {"Ir": {"count": 3, "shortest_Å": 2.61, "mean_Å": 2.73}, "Ta": {"count": 7, "shortest_Å": 2.43, "mean_Å": 2.72}}, "charge_e": -0.59, "volume_Å³": 14.5, "moment_μB": 0.0, "atoms_near": "Ta 1.37 0.70 -1.87; Ta -2.36 -0.38 0.88; Ta 0.22 0.25 2.54; Ir 0.97 2.35 0.58; Ir 0.15 -1.85 -1.88; Ta -0.02 -2.49 0.88; Ta -1.75 0.15 -2.14; Ta 2.67 0.52 0.78; Ir -1.00 2.51 -1.19; Ir -1.51 2.09 1.62; Ta 2.53 -1.89 -0.77; Ir -2.28 -2.24 -0.92"}, "host_atoms_displaced_over_1_Å_at_the_start": {}, "rise_in_the_cell's_pressure_on_insertion_GPa": 1.33, "estimated_change_at_a_relaxed_volume_eV": {"solution_energy": -0.04, "barrier": -0.04}, "at_the_top": {"neighbours": {"Ir": {"count": 1, "shortest_Å": 2.95, "mean_Å": 2.95}, "Ta": {"count": 6, "shortest_Å": 2.35, "mean_Å": 2.59}}, "charge_e": -0.76, "volume_Å³": 16.0, "moment_μB": 0.0}, "moving_most_across_the_top": "the guest", "at_the_end": {"neighbours": {"Ir": {"count": 2, "shortest_Å": 2.38, "mean_Å": 2.43}, "Ta": {"count": 5, "shortest_Å": 2.43, "mean_Å": 2.5}}, "charge_e": -0.48, "volume_Å³": 14.1, "moment_μB": 0.0}, "jump_Å": 2.58, "neighbours_left_behind": 6, "other_atoms_that_moved_over_1_Å": [], "band": [[0.0, 0.0], [0.4, 0.13], [0.8, 0.56], [1.1, 1.02], [1.6, 1.3], [2.2, 0.9], [2.6, 0.58]], "other_bands'_tops_eV": ["1.30", "1.96 (unfinished)", "2.00 (unfinished)", "1.73 (unfinished)"], "moved_with_spin": false, "rise_in_the_cell's_pressure_from_start_to_top_GPa": 0.63}}, {"cell": 2, "solution_energy_eV": {"r²SCAN": -1.61, "PBEsol": -1.86, "RPBE": -1.52}, "barrier_eV": {"r²SCAN": 2.0, "PBEsol": 1.96, "RPBE": 1.83}, "top_over_the_element_eV": {"r²SCAN": 0.39, "PBEsol": 0.09, "RPBE": 0.31}, "end_over_start_eV": {"r²SCAN": 1.51, "PBEsol": 1.57, "RPBE": 1.38}, "log10_of_the_hop's_rate_per_s": {"100 °C": {"r²SCAN": -14.1, "PBEsol": -13.5, "RPBE": -11.8, "spread": 2.3}, "400 °C": {"r²SCAN": -1.8, "PBEsol": -1.5, "RPBE": -0.5, "spread": 1.3}}, "in_r²SCAN": {"start's_distance_from_the_void_Å": 0.3, "at_the_start": {"neighbours": {"Ir": {"count": 5, "shortest_Å": 2.43, "mean_Å": 2.57}, "Ta": {"count": 6, "shortest_Å": 2.59, "mean_Å": 2.85}}, "charge_e": 0.35, "volume_Å³": 12.0, "moment_μB": 0.0}, "host_atoms_displaced_over_1_Å_at_the_start": {}, "rise_in_the_cell's_pressure_on_insertion_GPa": 1.27, "estimated_change_at_a_relaxed_volume_eV": {"solution_energy": -0.02, "barrier": -0.03}, "at_the_top": {"neighbours": {"Ir": {"count": 3, "shortest_Å": 2.29, "mean_Å": 2.44}, "Ta": {"count": 4, "shortest_Å": 2.42, "mean_Å": 2.61}}, "charge_e": 0.39, "volume_Å³": 12.0, "moment_μB": 0.0, "atoms_near": "Ir 1.86 0.69 -1.12; Ta -2.07 -1.18 0.43; Ir -0.80 0.92 2.18; Ir 0.23 -2.25 1.12; Ta 1.69 -0.19 1.90; Ta -0.55 1.32 -2.16; Ta -0.24 2.85 0.43; Ir -2.14 -0.87 -2.07; Ir -2.68 1.91 0.21; Ir 2.76 -1.78 -0.41"}, "moving_most_across_the_top": "the guest", "at_the_end": {"neighbours": {"Ir": {"count": 2, "shortest_Å": 2.3, "mean_Å": 2.33}, "Ta": {"count": 5, "shortest_Å": 2.49, "mean_Å": 2.57}}, "charge_e": -0.14, "volume_Å³": 13.0, "moment_μB": 0.0}, "jump_Å": 2.77, "neighbours_left_behind": 7, "other_atoms_that_moved_over_1_Å": [], "band": [[0.0, 0.0], [0.2, 0.25], [0.7, 1.01], [1.4, 1.89], [1.8, 1.94], [2.0, 1.89], [2.4, 1.87], [2.8, 1.55]], "other_bands'_tops_eV": ["1.94", "1.94", "1.94", "3.01 (unfinished)"], "proposed_paths_that_gave_no_band": 1, "moved_with_spin": false, "rise_in_the_cell's_pressure_from_start_to_top_GPa": 0.48}}, {"cell": 2, "solution_energy_eV": {"r²SCAN": -0.27, "PBEsol": -0.36, "RPBE": -0.22}, "barrier_eV": {"r²SCAN": 1.41, "PBEsol": 1.42, "RPBE": 1.28}, "top_over_the_element_eV": {"r²SCAN": 1.13, "PBEsol": 1.05, "RPBE": 1.05}, "end_over_start_eV": {"r²SCAN": 0.78, "PBEsol": 0.89, "RPBE": 0.71}, "log10_of_the_hop's_rate_per_s": {"100 °C": {"r²SCAN": -6.1, "PBEsol": -6.2, "RPBE": -4.4, "spread": 1.8}, "400 °C": {"r²SCAN": 2.6, "PBEsol": 2.5, "RPBE": 3.6, "spread": 1.1}}, "in_r²SCAN": {"start's_distance_from_the_void_Å": 0.6, "at_the_start": {"neighbours": {"Ir": {"count": 4, "shortest_Å": 2.28, "mean_Å": 2.37}, "Ta": {"count": 5, "shortest_Å": 2.5, "mean_Å": 2.74}}, "charge_e": 0.79, "volume_Å³": 9.7, "moment_μB": 0.0, "atoms_near": "Ir 1.16 -1.58 -1.16; Ir 0.09 2.37 -0.23; Ir -1.64 -1.10 1.34; Ir 1.36 -1.26 1.56; Ta -0.40 1.06 2.23; Ta -1.39 0.97 -1.92; Ta 2.57 1.05 0.53; Ta -1.54 -2.03 -1.34; Ta 1.56 0.87 -2.32; Ta -2.82 1.66 0.76"}, "host_atoms_displaced_over_1_Å_at_the_start": {}, "rise_in_the_cell's_pressure_on_insertion_GPa": 2.1, "estimated_change_at_a_relaxed_volume_eV": {"solution_energy": -0.07, "barrier": -0.06}, "at_the_top": {"neighbours": {"Ir": {"count": 3, "shortest_Å": 2.19, "mean_Å": 2.22}, "Ta": {"count": 5, "shortest_Å": 2.54, "mean_Å": 2.77}}, "charge_e": 1.11, "volume_Å³": 9.2, "moment_μB": 0.0}, "moving_most_across_the_top": "the guest", "at_the_end": {"neighbours": {"Ir": {"count": 4, "shortest_Å": 2.26, "mean_Å": 2.39}, "Ta": {"count": 6, "shortest_Å": 2.4, "mean_Å": 2.77}}, "charge_e": 0.5, "volume_Å³": 10.0, "moment_μB": 0.0}, "jump_Å": 2.28, "neighbours_left_behind": 4, "other_atoms_that_moved_over_1_Å": [], "band": [[0.0, 0.0], [0.1, 0.16], [0.4, 0.67], [0.8, 1.32], [1.2, 1.48], [1.7, 1.34], [2.0, 0.99], [2.3, 0.82]], "other_bands'_tops_eV": ["1.48", "1.48", "1.61 (unfinished)", "2.23 (unfinished)", "2.30 (unfinished)", "2.50 (unfinished)"], "moved_with_spin": false, "rise_in_the_cell's_pressure_from_start_to_top_GPa": 0.63}}, {"cell": 3, "solution_energy_eV": {"r²SCAN": -1.17, "PBEsol": -1.47, "RPBE": -1.12}, "barrier_eV": {"r²SCAN": 1.04, "PBEsol": 0.99, "RPBE": 0.93}, "top_over_the_element_eV": {"r²SCAN": -0.14, "PBEsol": -0.48, "RPBE": -0.19}, "end_over_start_eV": {"r²SCAN": 0.68, "PBEsol": 0.67, "RPBE": 0.64}, "log10_of_the_hop's_rate_per_s": {"100 °C": {"r²SCAN": -1.1, "PBEsol": -0.4, "RPBE": 0.4, "spread": 1.5}, "400 °C": {"r²SCAN": 5.4, "PBEsol": 5.8, "RPBE": 6.2, "spread": 0.8}}, "in_r²SCAN": {"start's_distance_from_the_void_Å": 0.5, "at_the_start": {"neighbours": {"Ir": {"count": 4, "shortest_Å": 2.39, "mean_Å": 2.43}, "Ta": {"count": 5, "shortest_Å": 2.6, "mean_Å": 2.74}}, "charge_e": 0.36, "volume_Å³": 11.4, "moment_μB": 0.0, "atoms_near": "Ir -1.85 1.35 -0.68; Ir 1.22 -2.05 -0.38; Ir 0.12 -0.18 -2.43; Ir 0.79 -0.32 2.32; Ta 2.48 0.64 0.42; Ta -1.29 1.29 1.96; Ta -1.05 -2.05 1.56; Ta -2.13 -1.37 -1.26; Ta 0.45 2.76 -0.46; Ir -3.13 -0.40 1.10"}, "host_atoms_displaced_over_1_Å_at_the_start": {}, "rise_in_the_cell's_pressure_on_insertion_GPa": 1.45, "estimated_change_at_a_relaxed_volume_eV": {"solution_energy": -0.04, "barrier": 0.0}, "at_the_top": {"neighbours": {"Ir": {"count": 3, "shortest_Å": 2.34, "mean_Å": 2.43}, "Ta": {"count": 6, "shortest_Å": 2.65, "mean_Å": 2.8}}, "charge_e": 0.18, "volume_Å³": 13.0, "moment_μB": 0.0}, "moving_most_across_the_top": "Ir, 5.2 Å from the guest", "at_the_end": {"neighbours": {"Ir": {"count": 4, "shortest_Å": 2.36, "mean_Å": 2.43}, "Ta": {"count": 5, "shortest_Å": 2.56, "mean_Å": 2.75}}, "charge_e": 0.46, "volume_Å³": 10.9, "moment_μB": 0.0}, "jump_Å": 2.9, "neighbours_left_behind": 5, "other_atoms_that_moved_over_1_Å": ["Ta 1.2"], "band": [[0.0, 0.0], [0.1, 0.27], [0.2, 0.51], [0.3, 0.43], [0.8, 0.49], [1.3, 0.59], [1.7, 0.79], [1.9, 1.03], [2.3, 1.01], [2.7, 0.71], [2.9, 0.61]], "other_bands'_tops_eV": ["1.07", "1.24 (unfinished)", "1.24 (unfinished)", "1.77 (unfinished)", "1.78 (unfinished)"], "moved_with_spin": false, "rise_in_the_cell's_pressure_from_start_to_top_GPa": 0.01}}, {"cell": 3, "solution_energy_eV": {"r²SCAN": -1.58, "PBEsol": -1.79, "RPBE": -1.47}, "barrier_eV": {"r²SCAN": 1.75, "PBEsol": 1.51, "RPBE": 1.5}, "top_over_the_element_eV": {"r²SCAN": 0.18, "PBEsol": -0.28, "RPBE": 0.03}, "end_over_start_eV": {"r²SCAN": 1.08, "PBEsol": 0.78, "RPBE": 0.91}, "log10_of_the_hop's_rate_per_s": {"100 °C": {"r²SCAN": -10.8, "PBEsol": -7.4, "RPBE": -7.4, "spread": 3.4}, "400 °C": {"r²SCAN": 0.0, "PBEsol": 1.9, "RPBE": 1.9, "spread": 1.9}}, "in_r²SCAN": {"start's_distance_from_the_void_Å": 0.3, "at_the_start": {"neighbours": {"Ir": {"count": 4, "shortest_Å": 2.33, "mean_Å": 2.44}, "Ta": {"count": 5, "shortest_Å": 2.62, "mean_Å": 2.68}}, "charge_e": 0.39, "volume_Å³": 11.0, "moment_μB": 0.0, "atoms_near": "Ir 0.75 -1.93 1.08; Ir -1.73 1.53 0.62; Ir -1.46 -1.75 -0.97; Ir 1.51 0.62 -1.99; Ta -1.32 1.16 -1.95; Ta 0.85 2.51 -0.25; Ta 2.55 0.25 0.77; Ta 0.15 0.70 2.62; Ta 1.14 -1.87 -1.66; Ta -1.99 -2.53 1.54"}, "host_atoms_displaced_over_1_Å_at_the_start": {}, "rise_in_the_cell's_pressure_on_insertion_GPa": 1.46, "estimated_change_at_a_relaxed_volume_eV": {"solution_energy": -0.04, "barrier": 0.0}, "at_the_top": {"neighbours": {"Ir": {"count": 4, "shortest_Å": 2.34, "mean_Å": 2.43}, "Ta": {"count": 3, "shortest_Å": 2.5, "mean_Å": 2.57}}, "charge_e": 0.54, "volume_Å³": 11.3, "moment_μB": 0.0, "atoms_near": "Ir -1.25 -1.62 1.13; Ir -0.44 0.62 -2.23; Ir 1.61 -1.80 0.24; Ta 1.27 1.20 1.78; Ir 1.54 1.97 -0.74; Ta -1.06 2.38 -0.11; Ta -0.79 -1.95 -1.56; Ta -1.62 0.55 2.86"}, "moving_most_across_the_top": "the guest", "at_the_end": {"neighbours": {"Ir": {"count": 4, "shortest_Å": 2.34, "mean_Å": 2.39}, "Ta": {"count": 5, "shortest_Å": 2.57, "mean_Å": 2.78}}, "charge_e": 0.69, "volume_Å³": 10.2, "moment_μB": 0.0}, "jump_Å": 3.11, "neighbours_left_behind": 5, "other_atoms_that_moved_over_1_Å": ["Ir 1.2"], "band": [[0.0, 0.0], [0.3, 0.36], [0.3, 0.51], [0.5, 0.55], [0.6, 0.91], [1.9, 1.68], [3.1, 1.09]], "other_bands'_tops_eV": ["1.69", "2.03 (unfinished)", "2.27 (unfinished)"], "proposed_paths_that_gave_no_band": 1, "moved_with_spin": false, "rise_in_the_cell's_pressure_from_start_to_top_GPa": 0.07}}], "run_times": ["a search for paths on the learned potential PET-MAD-S 1.6 (101 atoms): 1,860 s on 16 vCPUs (Intel Xeon).", "r²SCAN relaxations and elastic bands in our DFT code, for a guest in a void, 16 runs (101 atoms): 51 to 196 s each on one H100.", "searches for saddles and their ends with a learned potential, and not DFT, 7 runs (101 atoms): 77 to 181 s each on one shared H100.", "a search for paths on the learned potential PET-MAD-S 1.6, 2 runs (101 atoms): 1,573 to 2,185 s each on 4 vCPUs (AMD EPYC).", "searches for lower electronic states, and single points in r²SCAN, PBEsol and RPBE, in our DFT code, 7 runs (100 to 101 atoms): 60 to 205 s each on one H100.", "r²SCAN relaxation of an element's crystal in our DFT code (2 atoms): 9 s on 8 vCPUs (AMD EPYC).", "PBEsol relaxation of an element's crystal in our DFT code (2 atoms): 9 s on 8 vCPUs (AMD EPYC).", "RPBE relaxation of an element's crystal in our DFT code (2 atoms): 9 s on 8 vCPUs (AMD EPYC).", "searches for lower electronic states, and single points in r²SCAN, PBEsol and RPBE, in our DFT code, 2 runs (100 atoms): 58 to 59 s each on one H200."]}